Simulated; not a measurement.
{"formula": "C14H18Cl2N2O2", "space_group": "P-1", "property": "effective masses", "method": {"name": "r²SCAN+rVV10 without spin–orbit coupling or phonons, as the bare bands' conductivity masses, averaged over each edge's carriers at 300 K", "program": "The DFT code and BoltzTraP2 26.3.1"}, "notes": ["A carrier's mass is the harmonic mean over directions.", "The distance to the next band is the least at one k-point, among the states within 0.1 eV of the edge.", "Coordinates of k are in the reciprocal axes of the conventional cell.", "The remaining notes are on the crystal's structure and ground state.", "In a crystal of molecules, the gap in r²SCAN+rVV10 was typically 35 to 45% narrower than by G₀W₀ in our tests."], "values": {"electron_mass_mₑ": 3.7, "electron_masses_by_direction_mₑ": {"at 6° from a": 2.0, "at 3° from b": 4.2, "at 4° from the normal to the ab plane": 14}, "electron_density_of_states_mass_mₑ": 4.2, "effective_density_of_conduction_states_at_300_K_per_cm3": 2.1e+20, "conduction_bottom_at": "zone-boundary point k = (0.5, 0, 0.5)", "distance_to_the_next_conduction_band_eV": 0.85, "hole_mass_mₑ": 4.0, "hole_masses_by_direction_mₑ": {"at 12° from [111]": 2.7, "at 18° from [1−10]": 4.3, "at 30° from [11−1]": 7.0}, "hole_density_of_states_mass_mₑ": 4.0, "effective_density_of_valence_states_at_300_K_per_cm3": 2e+20, "valence_top_at": "zone-boundary point k = (0.5, 0, 0)", "distance_to_the_next_valence_band_eV": 0.16}, "structure": {"cell": {"a": 5.308, "b": 8.097, "c": 8.64, "alpha": 83.29, "beta": 74.42, "gamma": 87.8}, "sites": [["C", "2i", 0.0325, 0.4273, 0.4533], ["C", "2i", 0.0843, 0.8386, 0.6103], ["C", "2i", 0.1431, 0.7043, 0.5202], ["C", "2i", 0.1504, 0.1564, 0.2728], ["C", "2i", 0.2601, 0.6014, 0.9117], ["C", "2i", 0.2717, 0.4194, 0.335], ["C", "2i", 0.3318, 0.2845, 0.2451], ["H", "2i", 0.0524, 0.9433, 0.1927], ["H", "2i", 0.103, 0.6395, 1.0109], ["H", "2i", 0.1861, 0.5849, 0.8083], ["H", "2i", 0.2235, 0.9383, 0.5924], ["H", "2i", 0.2496, 0.0716, 0.0489], ["H", "2i", 0.3304, 0.7038, 0.4313], ["H", "2i", 0.3475, 0.4843, 0.9486], ["H", "2i", 0.3764, 0.9537, 0.185], ["H", "2i", 0.4124, 0.5186, 0.3106], ["O", "2i", 0.4457, 0.7337, 0.8724], ["N", "2i", 0.2115, 0.0226, 0.1704], ["Cl", "2i", 0.2842, 0.1814, 0.8077]], "relaxed_in": "r²SCAN+rVV10", "starting_structure": "a measured one from the Crystallography Open Database"}, "ground_state": {"method": "r²SCAN+rVV10", "program": "dft", "energy_above_hull_meV_per_atom": 186, "magnetic_order": "none"}, "notes_on_the_results": {"on_the_method": {"known_error": "We have no test on crystals of molecules or on bands as narrow as its electrons' and holes', whose masses depend strongly on the functional, and whose real carriers often hop as small polarons."}}, "run_times": {"this_property": ["r²SCAN+rVV10 single point with band energies, 4 runs (38 atoms, 32 k-points): from 17 s (bands at 82 k-points) to 41 s (bands at 320 k-points) on 16 vCPUs (Intel Xeon), summing to 2.0 min.", "BoltzTraP2, band interpolation and Boltzmann transport (38 atoms, 3 bands, 332 irreducible k-points): 4 s on 4 vCPUs (Intel Xeon).", "Together these used 33 vCPU-minutes."]}}